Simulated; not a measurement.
{"formula": "K2Pt(CN)4", "space_group": "Pccn", "property": "spin–orbit splittings at the band edges", "method": {"name": "r²SCAN with spin–orbit coupling", "program": "dft", "known_error": "In our tests on 11 semiconductors with no atom heavier than tellurium, r²SCAN's split-off energies were typically 5% under the measured ones (in Carrier and Wei, arXiv:cond-mat/0403409), while its gaps are usually too narrow, and its spin splittings have had only one test against measurement (Sakano et al., arXiv:1205.3005)."}, "notes": ["The bands, and so the gap, were made self-consistent with spin–orbit coupling, with no atom moved.", "The crystal has an inversion, which with time reversal keeps every level twofold, so no band's spins are split.", "Coordinates of k are in the reciprocal axes of the conventional cell.", "The remaining notes are on the crystal's structure and ground state.", "The gap in r²SCAN is typically 20 to 30% too narrow, by our tests.", "With spin–orbit coupling a gap in r²SCAN is usually too narrow, so it needn't be nearer the real one than the gap without."], "caution": "The crystal's structure or ground state is in some doubt; see the notes after the results.", "values": {"r²SCAN_gap_without_the_coupling_eV": 2.39, "r²SCAN_gap_with_the_coupling_eV": 2.23, "valence_top_at": "zone-boundary point k = (0.5, 0, 0)", "conduction_bottom_at": "Γ", "valence_spin_splitting_meV": 0, "valence_spin_splitting_coefficient_α_eV_Å": 0, "conduction_spin_splitting_meV": 0, "conduction_spin_splitting_coefficient_α_eV_Å": 0}, "structure": {"cell": {"a": 9.079, "b": 13.689, "c": 7.017}, "sites": [["K", "8e", 0.1446, 0.6025, 0.2033], ["Pt", "4c", 0.25, 0.25, 0.4122], ["C", "8e", 0.0403, 0.2098, 0.9174], ["C", "8e", 0.1958, 0.1102, 0.4065], ["N", "8e", 0.0827, 0.6862, 0.5754], ["N", "8e", 0.165, 0.0278, 0.3973]], "relaxed_in": "r²SCAN", "starting_structure": "a measured one from the Crystallography Open Database"}, "ground_state": {"method": "r²SCAN", "program": "dft", "energy_above_hull_meV_per_atom": 8, "magnetic_order": "none"}, "notes_on_the_results": {"notes": ["Without the coupling, neither edge is a threefold level that lies clear of the other bands, so no split-off energy is given.", "The remaining notes are on the crystal's structure and ground state.", "The ground state's band edges weren't searched for again with spin–orbit coupling, so its gap with that may be too wide."]}, "run_times": {"this_property": ["r²SCAN+SOC single point with band energies (44 atoms, 12 k-points, with a search for the band edges over many further k-points): 27 s on 16 vCPUs (AMD EPYC)."]}}